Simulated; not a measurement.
{"formula": "Ca3Au7Si4", "space_group": "C2/m", "property": "Mössbauer parameters", "of": {"nucleus": "197Au"}, "method": {"name": "r²SCAN", "program": "dft", "known_error": "Those of linear gold(I) were 11 to 38% too small, and those of square-planar gold(III) up to 1.9 mm/s off, most of all where the measured one is near zero."}, "notes": ["Spin–orbit coupling is left out, which can move the gradients at and beside Au. In our tests it moved some heavy elements' by next to nothing, and Bi's in Bi₂Se₃ by over half.", "The line was fitted to shifts from −1.47 to +2.45 mm/s, so one outside that range may be further off."], "caution": "The crystal's structure or ground state is in some doubt; see the notes after the results.", "values": {"sites": {"Au1": {"isomer_shift_mm_per_s": null, "quadrupole_splitting_mm_per_s": -3.85, "Vzz_1e21_V_per_m2": -35.1, "asymmetry": 0.46, "Vzz_axis": "towards a neighbouring Si"}, "Au2": {"isomer_shift_mm_per_s": null, "quadrupole_splitting_mm_per_s": 1.54, "Vzz_1e21_V_per_m2": 13.8, "asymmetry": 0.59, "Vzz_axis": "at 70° to its shortest bond (to Si)"}, "Au3": {"isomer_shift_mm_per_s": null, "quadrupole_splitting_mm_per_s": 1.62, "Vzz_1e21_V_per_m2": 14.4, "asymmetry": 0.6, "Vzz_axis": "along b"}, "Au4": {"isomer_shift_mm_per_s": null, "quadrupole_splitting_mm_per_s": 2.63, "Vzz_1e21_V_per_m2": 23.9, "asymmetry": 0.46, "Vzz_axis": "at 67° to its shortest bond (to Si)"}}}, "structure": {"cell": {"a": 16, "b": 4.306, "c": 9.52, "beta": 125.3}, "sites": [["Ca", "2a", 0, 0, 0], ["Ca", "4i", 0.3243, 0, 0.3321], ["Au", "2c", 0, 0, 0.5], ["Au", "4i", 0.1498, 0, 0.3962], ["Au", "4i", 0.3026, 0, 0.9476], ["Au", "4i", 0.4996, 0, 0.7482], ["Si", "4i", 0.1119, 0, 0.8238], ["Si", "4i", 0.3236, 0, 0.7027]], "relaxed_in": "r²SCAN", "starting_structure": "a calculated one from the Alexandria database"}, "ground_state": {"method": "r²SCAN", "program": "dft", "energy_above_hull_meV_per_atom": 41, "magnetic_order": "none"}, "notes_on_the_results": {"notes": ["The parameters are for atoms at rest. Velocities are for the γ ray of 77.3 keV. The splitting has the sign of eQVzz, for the ground level's tabulated quadrupole moment Q of +547 mb (Stone, IAEA, INDC(NDS)-0833, 2021). A site's number counts its element's sites in the structure's order.", "At Au1 the isomer shift comes out as +3.82 mm/s.", "At Au2 the isomer shift comes out as +3.39 mm/s.", "At Au3 the isomer shift comes out as +2.92 mm/s.", "At Au4 the isomer shift comes out as +2.26 mm/s.", "By Löwdin's projections in the DFT code, Au1's d orbitals hold 9.64 electrons, and dxy + dx²−y² − (dxz + dyz)/2 − dz² is +0.14, with z along the axis of Vzz; Au3's d orbitals hold 9.61 electrons, and dxy + dx²−y² − (dxz + dyz)/2 − dz² is −0.04, with z along the axis of Vzz; Au4's d orbitals hold 9.62 electrons, and dxy + dx²−y² − (dxz + dyz)/2 − dz² is −0.07, with z along the axis of Vzz. These counts move charge from anions to cations, so they compare only between sites with like neighbours, and to about 0.03 electron. A positive imbalance makes Vzz more positive, but uneven p orbitals, which aren't counted, often outweigh it.", "The isomer shift is against a source in Pt, from the density at the nucleus by a straight line that is fitted to the measured shifts of 12 sites. It misses those by nearly a fifth of their range, so the shift isn't given as a value.", "The remaining notes are on the crystal's structure and ground state.", "Another structure of this formula, one built by analogy with a form of Ca₃Au₇Ge₄, in space group Imm2, lies 10 meV per atom below the crystal."]}, "run_times": {"this_property": ["r²SCAN single point with electric field gradients (14 atoms, 675 k-points): 68 s on 16 vCPUs (Intel Xeon).", "r²SCAN single point with electric field gradients on a coarser k-mesh as a check (14 atoms, 400 k-points): 52 s on 4 vCPUs (Intel Xeon).", "r²SCAN single point (14 atoms, 400 k-points): 58 s on 16 vCPUs (Intel Xeon).", "Together these used 37 vCPU-minutes."]}}